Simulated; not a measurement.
{"formula": "LaSi", "space_group": "Pnma", "property": "relaxed structure and ground state", "method": {"name": "vdW-DF3-opt2", "program": "VASP 6.6.1", "in_general": "The crystal is relaxed with density functional theory in VASP, a plane-wave PAW code, using vdW-DF3-opt2, a nonlocal van der Waals functional, with spin. DFT starts from a learned potential's guess (PET-MAD or PET-OMat) where that lies near the starting structure, and from the starting structure too where the guess goes far. A few collinear magnetic orders are tried wherever a moment survives, and the relaxation keeps the starting symmetry unless such an order lowers it. All this is at 0 K, for perfectly ordered crystals, without zero-point energy, spin–orbit coupling or a Hubbard U. VASP gives the energies, forces and stresses, and our own optimiser moves the atoms and the cell, with the stress corrected for the finite cutoff."}, "values": {"volume_Å3_per_atom": 25.19, "density_g_per_cm3": 5.5, "formation_energy_eV_per_atom": -0.751, "band_gap_eV": 0.0, "magnetic_order": "none"}, "structure": {"cell": {"a": 8.422, "b": 3.985, "c": 6.005}, "sites": [["La", "4c", 0.1798, 0.25, 0.1126], ["Si", "4c", 0.0337, 0.25, 0.6186]], "relaxed_in": "vdW-DF3-opt2", "starting_structure": "a measured one from the Crystallography Open Database", "before_relaxation": {"space_group": "Pnma", "cell": {"a": 8.38, "b": 3.99, "c": 6.02}, "sites": [["La", "4c", 0.1801, 0.25, 0.1136], ["Si", "4c", 0.0303, 0.25, 0.6087]]}}, "measured": ["Measured at an unlisted temperature: a = 8.380 Å, b = 3.990 Å and c = 6.020 Å (Raman and Steinfink, Acta Crystallographica 22, 688, 1967; COD 2310388). The relaxed volume is 0.1% larger. In the measured cell, the relaxed fractional coordinates put every atom within 0.07 Å of its measured place. One Si atom's 2 nearest Si in the measured crystal lie at a mean of 2.44 Å, and in the relaxed one the same atoms lie at a mean of 2.51 Å. Either the calculation or the measurement may be at fault, since published coordinates are often much less sure than the cell."], "notes_on_the_results": {"notes": ["Relaxed LaSi: space group Pnma, 8 atoms in the primitive cell, 25.19 Å³ per atom, 5.50 g/cm³", "Neighbours: La has 7 Si at 3.13 to 3.29 Å and 8 La (4 at 3.79, 2 at 3.87 and 2 at 3.98 Å). Si has 2 Si at 2.51 Å (105° apart) and 7 La at 3.13 to 3.29 Å.", "Formation energy: −0.751 eV per atom, from double hcp La (space group P6_3/mmc) and Si (space group Fd-3m).", "Magnetism: no moments. No lower state came from starting with parallel spins.", "Band gap (vdW-DF3-opt2): none, so it is a metal. The density of states at the Fermi level, averaged over about 0.1 eV, is 0.90 per eV per atom."]}, "run_times": {"this_calculation": ["VASP, vdW-DF3-opt2 single point, 4 runs (8 atoms): from 31 s (120 k-points, light settings) to 80 s (240 k-points) on 16 vCPUs (AMD EPYC), summing to 3.9 min.", "The learned potential PET-OMat, finite-difference Hessian to precondition DFT's relaxation, 2 runs (8 atoms): 8 to 11 s each on 4 vCPUs (AMD EPYC).", "VASP, vdW-DF3-opt2 relaxation, 2 runs (8 atoms): 2.7 min (96 k-points, 4 steps) and 3.8 min (240 k-points, 3 steps) on 16 vCPUs (AMD EPYC).", "VASP, vdW-DF3-opt2 single point with band energies (8 atoms, 240 k-points, bands at 138 k-points): 2.9 min on 16 vCPUs (AMD EPYC).", "Together these used 3.5 vCPU-hours."]}}